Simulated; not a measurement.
{"formula": "NaTlPb2Cl6", "space_group": "R3", "property": "refractive index and optical absorption", "method": {"name": "r²SCAN with spin–orbit coupling, by independent particles, with the shift that would give HSE06's gap without the coupling, and without excitons, local fields or phonons", "program": "dft", "known_error": "In our tests it missed 15 measured gaps of compounds of Tl, Pb or Bi by 0.4 eV on average, mostly too low, and eight refractive indices were 4% too high."}, "notes": ["Each transition is smeared by 0.1 eV, which limits how well an onset is placed.", "If this is a halide perovskite, its gap with the coupling is far too narrow: in our tests by 0.5 eV with germanium, and in static cubic cells by 1.1 to 2.1 with tin and 1.5 with lead.", "The remaining notes are on the crystal's structure and ground state.", "Without spin–orbit coupling, the gap in r²SCAN+rVV10 of a halide of Tl or Pb is typically about 10% too narrow.", "With spin–orbit coupling a gap in r²SCAN+rVV10 is usually too narrow, so it needn't be nearer the real one than the gap without."], "values": {"refractive_index_at_long_wavelengths": 1.99, "electronic_permittivity": 3.97, "refractive_index_at_589_nm": 2.08, "refractive_index_at_589_nm_by_polarisation": {"across c": 2.1, "along c": 2.06}, "birefringence_at_long_wavelengths": 0.033, "birefringence_at_589_nm": 0.037, "abbe_number": 14, "onset_of_direct_absorption_at_1_per_μm_eV": 3.2, "onset_above_band_gap_eV": 0.03, "onset_of_direct_absorption_at_10_per_μm_eV": 3.77, "direct_absorption_at_589_nm_per_μm": 0, "efficiency_of_an_ideal_solar_cell_0.5_μm_thick_by_direct_absorption_percent": 2.6}, "structure": {"cell": {"a": 7.502, "c": 18.803}, "sites": [["Na", "3a", 0, 0, 0], ["Tl", "3a", 0, 0, 0.4798], ["Pb", "3a", 0, 0, 0.2081], ["Pb", "3a", 0, 0, 0.697], ["Cl", "9b", 0.0229, 0.3693, 0.2703], ["Cl", "9b", 0.0832, 0.7149, 0.7718]], "relaxed_in": "r²SCAN+rVV10", "starting_structure": "a calculated one from the Alexandria database"}, "ground_state": {"method": "r²SCAN+rVV10", "program": "dft", "energy_above_hull_meV_per_atom": 72, "magnetic_order": "none"}, "notes_on_the_results": {"notes": ["Every transition is moved up by 0.45 eV, which without the coupling would make the least direct gap 4.32 eV, as in HSE06. The coupling narrows r²SCAN's least direct gap by 1.12 eV, to 2.75 eV, which the shift makes 3.20 eV. It narrows r²SCAN's band gap by 1.00 eV, and the same change turns the 4.17 eV in HSE06 into 3.17 eV.", "The polarisations' onsets lie close together: their spread, from where one reaches 1 per μm to where all do, is 0.01 eV.", "Up to 10 eV, the mean ε₂, smoothed by 0.1 eV, has peaks of 4.9 at 5.2 eV and 4.7 at 7.1 eV.", "Sunlight (AM1.5G) offers 1.1 mA/cm² above the band gap of 3.17 eV, of which a film 500 nm thick on a mirror, with no reflection at its front, absorbs 1.0. With only the radiative loss of a perfect absorber with that gap, a film's efficiency would be 2.6%.", "Without the coupling, by the same functional and shift, absorption would reach 1 per μm at 4.32 eV, which is 0.15 eV above its band gap of 4.17 eV; the index at 589 nm would be 2.02; the Abbe number would be 19.2; a film's efficiency would be 0.0%."]}, "run_times": {"this_property": ["r²SCAN single point, 2 runs (10 atoms): 6 s (3×3×3 k-mesh) and 16 s (5×5×5 k-mesh) on 4 vCPUs (Intel Xeon).", "r²SCAN single point with band energies, 4 runs (10 atoms, 3×3×3 k-mesh): from 16 s (bands at 30 k-points) to 23 s (bands at 41 k-points) on 4 vCPUs (Intel Xeon), summing to 73 s.", "HSE06 single point with band energies (10 atoms, 16 k-points, bands at 4 k-points): 31 s on 16 vCPUs (Intel Xeon).", "r²SCAN+SOC single point with band energies (10 atoms, 3×3×3 k-mesh, with a search for the band edges over many further k-points): 8 s on 16 vCPUs (AMD EPYC).", "r²SCAN+SOC single point with independent-particle optics (10 atoms, 4×4×4 k-mesh, 12×12×12 k-mesh for the optics, 200 bands): 9.2 min on 16 vCPUs (Intel Xeon).", "r²SCAN single point with independent-particle optics (10 atoms, 4×4×4 k-mesh, 12×12×12 k-mesh for the optics, 100 bands): 85 s on 16 vCPUs (Intel Xeon).", "r²SCAN single point with independent-particle optics (10 atoms, 4×4×4 k-mesh, 100 bands, k·p interpolation between the k-points): 69 s on 4 vCPUs (Intel Xeon).", "Together these used 3.2 vCPU-hours."]}}